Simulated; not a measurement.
{"subject": "Segregation of Cl in place of Al to the Σ5 (310)[001] symmetric tilt boundary of NiAl (CsCl type)", "series": ["Guests in place of Al at the Σ5 (310)[001] symmetric tilt boundary of NiAl (CsCl type), in which the guest changes", "Cl in place of Al at the grain boundaries of NiAl (CsCl type), in which the boundary changes"], "method": "Plane-wave PAW r²SCAN, at a cutoff of 480 eV, with no spin–orbit coupling, zero-point energy or entropy. The periodic cell has 168 sites and one guest for every 0.78 nm² of the boundary, 8.6 Å from its images. Its size is fixed, and its second boundary, whose atoms are held, is 13.1 Å away. The learned potential PET-MAD proposed forms at the boundary from 34 starts. r²SCAN relaxed 4 of those forms, mostly the likeliest to be lowest. The perfect crystal, in a cell of 128 sites, was searched likewise. Throughout, the perfect crystal included, the guest replaces one Al atom. It may prefer another sort of site, which isn't compared here. A guest beside a vacancy wasn't tried, and a large one may lie lower there. Relaxations ran to 0.015 eV/Å, looser than the program's default, on 5 k-points with a Gaussian smearing of 0.25 eV. Each energy is a single point on 28 k-points, at a smearing of 0.15 eV, with a search for lower electronic states, extrapolated to no smearing. In those the program solves a few k-points and interpolates to the rest, which isn't its default, and the search's trials take a coarser mesh. The other cells' meshes are about as dense. The other methods are such single points on r²SCAN's lowest structures, scaled to their own volume of NiAl: PBEsol (390 eV, lengths × 0.9993) and RPBE (390 eV, lengths × 1.0186). Neighbours are an element's atoms up to 1.25 times as far as its nearest. A Bader charge is left out where the program warned that the basins are ill-defined. A segregation energy is a form's energy less that of the guest's lowest form in the perfect crystal, so a negative one means that the boundary binds it. Whether the guest would dissolve or precipitate isn't tested.", "known_errors": "In our tests on 6 cases in conducting compounds, twice the area moved the lowest segregation energy by 0.03 eV on average (3% of the mean size, and at most 0.05 eV), and the change in the work of separation by 0.02 eV on average (2% of the mean size, and at most 0.03 eV). Harder searches on other potentials found a form over 0.05 eV lower, in the bulk or at the boundary, in 1 of 20 random cases, and on the faces in 1 of 20. The wider cells were of NiAl, RuAl and TiN, the searches were in those, ZrN and TaN, and neither had a silicide or an antisite.", "lab_check": "Too few measurements could be compared to pass or fail our segregation energies in conducting compounds. Against the only one, a loosely measured free energy in NiAl, r²SCAN bound the guest too strongly, by 438% of the measured size.", "clean_boundary": {"method": "r²SCAN", "crystal": "CsCl type", "sigma": 5, "disorientation_deg": 36.87, "energy_J_m2": 1.22, "excess_volume_A": 0.39, "work_of_separation_J_m2": 3.52, "roomiest_hole_radius_A": 2.18, "roomiest_hole_radius_in_the_bulk_A": 1.6, "repeat_in_coincidence_cells": 1, "found_by": "A search of 664 trials on interatomic potentials, ranked by the learned PET-MAD, varied the grains' slide, the boundary's number of atoms and its repeat, at the crystal's composition. r²SCAN relaxed the lowest candidates, and this is the lowest of those that ended soundly, or the simplest that ties with it."}, "in_the_perfect_crystal": [{"form": "in place of Al", "r²SCAN": {"site_without_the_guest": {"neighbours": "8 Ni at a mean 2.48 Å and 6 Al at a mean 2.86 Å", "Voronoi_volume_A3": 11.7}, "guest_off_that_site_A": 0.5, "guest_to_neighbours_A": {"Ni": [2.34, 2.34, 2.34, 2.34, 2.87, 2.88, 2.88, 2.88], "Al": [2.5, 2.96, 2.96, 2.96, 2.96]}, "guest_Voronoi_volume_A3": 12.8, "largest_move_of_the_host_A": 0.13, "guest_Bader_charge_e": -0.73}}], "at_the_boundary": [{"form": "in place of Al, 1.0 Å from the plane", "such_places_per_nm2": 7.71, "r²SCAN": {"site_without_the_guest": {"neighbours": "6 Ni at a mean 2.48 Å and 6 Al at a mean 2.79 Å", "Voronoi_volume_A3": 12.9}, "guest_off_that_site_A": 1.04, "guest_to_neighbours_A": {"Ni": [2.2, 2.21], "Al": [2.31, 2.37]}, "guest_Voronoi_volume_A3": 14.9, "largest_move_of_the_host_A": 0.36, "segregation_energy_eV": -2.09}}, {"form": "in place of Al, on the plane (the roomiest site)", "such_places_per_nm2": 3.86, "r²SCAN": {"site_without_the_guest": {"neighbours": "8 Ni at a mean 2.59 Å and 6 Al at a mean 2.96 Å", "Voronoi_volume_A3": 13.8}, "guest_off_that_site_A": 0.78, "guest_to_neighbours_A": {"Ni": [2.25, 2.25, 2.25, 2.25], "Al": [2.96, 2.96, 3.04, 3.04, 3.46, 3.46, 3.65, 3.65]}, "guest_Voronoi_volume_A3": 14.8, "largest_move_of_the_host_A": 0.17, "guest_Bader_charge_e": -0.6, "segregation_energy_eV": -1.3}}, {"form": "in place of Al, 0.5 Å from the plane", "such_places_per_nm2": 7.71, "r²SCAN": {"site_without_the_guest": {"neighbours": "8 Ni at a mean 2.51 Å and 5 Al at a mean 2.89 Å", "Voronoi_volume_A3": 12.5}, "guest_off_that_site_A": 1.46, "guest_to_neighbours_A": {"Ni": [2.26, 2.27, 2.44, 2.45, 2.64, 2.65], "Al": [2.59, 3.23, 3.23]}, "guest_Voronoi_volume_A3": 14.5, "largest_move_of_the_host_A": 0.29, "guest_Bader_charge_e": -0.71, "segregation_energy_eV": -1.14}}, {"form": "in place of Al, 2.5 Å from the plane (the tightest site)", "such_places_per_nm2": 7.71, "r²SCAN": {"site_without_the_guest": {"neighbours": "8 Ni at a mean 2.45 Å and 6 Al at a mean 2.90 Å", "Voronoi_volume_A3": 11.5}, "guest_off_that_site_A": 0.71, "guest_to_neighbours_A": {"Ni": [2.18, 2.18, 2.38, 2.39], "Al": [2.43, 3.01, 3.03, 3.03]}, "guest_Voronoi_volume_A3": 12.7, "largest_move_of_the_host_A": 0.28, "segregation_energy_eV": -0.16}}], "lowest_form": {"segregation_energy_eV": {"r²SCAN": -2.09, "PBEsol": -1.84, "RPBE": -1.83}, "agreement": "The methods agree on the sign. In r²SCAN, PBEsol and RPBE the boundary binds the guest. They span 0.26 eV, or 12% of the largest."}, "cohesion": {"method": "The cell is parted at the weakest cut that was found for the clean boundary (others may be as weak) by 13 Å of vacuum, with a dipole correction, and relaxed. The change in the work of separation is the guest's energy on the faces less that in its lowest form at the boundary (Rice and Wang's measure), so a positive one strengthens it and a negative one embrittles it. This is ideal brittle parting, with no plasticity, and it matters only as far as the guest gathers there. r²SCAN relaxed 5 of the potential's forms on the faces.", "lab_check": "Too few measurements could be compared to pass or fail our changes to cohesion in conducting compounds. r²SCAN had the right sign for 0 of 2 guests that mechanical tests find to strengthen NiAl's boundaries, or for 2 of 2 with the guest left where the cut finds it. No other compound was checked.", "doubts": ["Some of these results are doubtful; see the notes after them."], "with_the_guest_in_its_lowest_form_on_or_just_under_either_face": {"form": "1.5 Å beyond the outermost plane of a face that ends in Al and Ni, with one Al site left empty 2.3 Å away", "r²SCAN": {"site_without_the_guest": {"neighbours": "4 Ni at a mean 2.41 Å and 4 Al at a mean 2.88 Å"}, "guest_off_that_site_A": 2.33, "guest_to_neighbours_A": {"Al": [2.18], "Ni": [2.51]}, "largest_move_of_the_host_A": 0.12, "guest_Bader_charge_e": -0.79, "change_in_work_function_eV": 0.28, "segregation_energy_eV": -5.26}, "change_in_work_of_separation_eV_per_guest": {"r²SCAN": -3.17, "PBEsol": -2.73, "RPBE": -3.15}, "at_this_coverage": {"r²SCAN": {"J_m2": -0.65, "percent_of_the_clean_work": -18.5}}, "agreement": "The methods agree on the sign. In r²SCAN, PBEsol and RPBE it lowers the work of this parting, which may not be the easiest. They span 0.44 eV, or 14% of the largest."}, "with_the_guest_left_where_that_cut_finds_it": {"form": "1.6 Å beyond the outermost plane of a face that ends in Ni, with one Al site left empty 2.9 Å away", "r²SCAN": {"site_without_the_guest": {"neighbours": "6 Ni at a mean 2.46 Å and 4 Al at a mean 2.87 Å"}, "guest_off_that_site_A": 2.89, "guest_to_neighbours_A": {"Ni": [2.18, 2.18]}, "largest_move_of_the_host_A": 0.27, "guest_Bader_charge_e": -0.54, "change_in_work_function_eV": 0.45, "segregation_energy_eV": -5.09}, "change_in_work_of_separation_eV_per_guest": {"r²SCAN": -3.0, "PBEsol": -2.59, "RPBE": -2.88}, "at_this_coverage": {"r²SCAN": {"J_m2": -0.62, "percent_of_the_clean_work": -17.6}}, "agreement": "The methods agree on the sign. In r²SCAN, PBEsol and RPBE it lowers the work of this parting, which may not be the easiest. They span 0.41 eV, or 14% of the largest."}, "notes_on_the_results": {"doubts": ["A form on the faces that relaxed about 0.2 eV lower isn't counted, since in it the guest and another defect lie apart.", "In r²SCAN, on the faces, the cell without the guest is magnetic, which may be an artefact."]}}, "structure": {"about": "The lowest form at the boundary, relaxed in r²SCAN, in Å, from the guest outwards. The boundary is normal to z.", "cell": [[8.591, 0.0, 0.0], [0.0, 9.056, 0.0], [0.0, 0.0, 26.144]], "atoms": "Cl 0.00 0.00 0.00; Ni 1.69 -0.88 -1.10; Ni -1.69 -0.88 -1.11; Al 0.00 -1.99 1.17; Al 0.00 1.05 2.12; Al 0.00 0.11 -2.89; Al 2.91 1.07 -0.32; Al -2.91 1.07 -0.32; Ni -1.46 1.95 -2.05; Ni 1.45 1.95 -2.05; Al 0.00 -2.63 -1.91; Ni -1.57 2.82 1.04; Ni 1.57 2.82 1.04; Ni -1.43 -0.87 3.00; Ni 1.43 -0.87 3.00; Al -2.89 -1.72 1.00; Al 2.89 -1.72 1.00; Al 0.00 3.60 -0.82; Al -2.87 0.97 2.22; Al 2.87 0.97 2.22; Ni 1.43 -3.51 -0.20; Ni -1.43 -3.51 -0.20; Al 2.89 0.10 -2.92; Al -2.89 0.10 -2.92; Ni 1.43 -1.73 -3.72; Ni -1.43 -1.73 -3.73; Al 2.89 -2.69 -1.96; Al -2.90 -2.69 -1.96; Ni -1.52 -3.55 2.19; Ni 1.52 -3.55 2.19; Ni 4.30 -0.87 -1.01; Ni -1.41 1.91 3.90; Ni 1.41 1.91 3.90; Al 0.00 3.71 2.81; Al 0.00 2.81 -3.78; Al 0.00 -2.66 3.90; Al 2.85 3.70 -0.92; Al -2.86 3.70 -0.92; Al 0.00 0.07 4.80; Ni 1.43 1.01 -4.73; Ni -1.43 1.01 -4.73; Ni 4.29 1.98 -2.07; Ni 4.30 2.76 0.99; Ni -4.30 -0.88 3.00; Ni 1.40 -4.47 -2.77; Ni -1.41 -4.47 -2.77; Al -2.90 3.67 2.91; Al 2.90 3.67 2.91; Al 2.85 2.82 -3.81; Al -2.85 2.82 -3.81; Al 2.87 -2.64 3.93; Al -2.87 -2.64 3.93; Ni 4.29 -3.54 -0.18; Al 2.86 0.07 4.83; Al -2.86 0.07 4.83; Al 0.00 -0.83 -5.56; Al 0.00 -3.55 -4.62; Ni -4.30 -3.51 2.19; Ni 4.29 -1.76 -3.79; Ni -1.42 -1.74 5.71; Ni 1.42 -1.74 5.71; Ni -4.30 1.88 3.96; Al 2.86 -0.83 -5.57; Al -2.86 -0.83 -5.57; Al 0.00 2.80 5.70; Ni 4.29 1.01 -4.73; Al 2.85 -3.56 -4.63; Al -2.85 -3.56 -4.63; Ni -1.43 -4.48 4.72; Ni 1.43 -4.48 4.72; Al 0.00 1.92 -6.53; Ni 4.29 -4.49 -2.80; Ni 1.42 3.71 -5.59; Ni -1.42 3.71 -5.59; Ni -1.42 0.99 6.65; Ni 1.42 1.00 6.65; Al 2.86 2.79 5.71; Al -2.86 2.79 5.71; Ni 1.42 -2.66 -6.44; Ni -1.43 -2.66 -6.43; Ni 4.29 -1.74 5.73; Al 2.86 1.92 -6.53; Al -2.86 1.92 -6.53; Al 0.00 -3.57 6.57; Ni 1.43 0.09 -7.38; Ni -1.43 0.09 -7.38; Al 0.00 -0.83 7.51; Ni -4.30 -4.48 4.75; Ni 4.29 3.71 -5.59; Ni 4.29 0.99 6.65; Al 2.86 -3.57 6.58; Al -2.86 -3.57 6.58; Al 2.86 -0.83 7.52; Al -2.86 -0.83 7.52; Ni 4.29 -2.66 -6.44; Al 0.00 -1.73 -8.26; Ni 1.43 3.69 7.50; Ni -1.43 3.69 7.50; Ni 4.29 0.09 -7.38; Al 0.00 -4.46 -7.38; Al 0.00 1.91 8.45; Ni 1.43 -2.66 8.37; Ni -1.43 -2.66 8.37; Al 2.86 -1.73 -8.26; Al -2.87 -1.73 -8.26; Ni 1.43 2.82 -8.38; Ni -1.43 2.82 -8.38; Al 2.86 -4.46 -7.38; Al -2.87 -4.46 -7.38; Al 2.86 1.91 8.45; Al -2.86 1.91 8.45; Al 0.00 0.99 -9.19; Ni 4.29 3.69 7.50; Ni 1.43 0.09 9.32; Ni -1.43 0.09 9.32; Al 2.86 0.99 -9.19; Al -2.87 0.99 -9.19; Ni 4.29 -2.66 8.37; Ni 4.29 2.82 -8.38; Ni 1.43 -3.58 -9.15; Ni -1.44 -3.58 -9.15; Ni 1.43 -0.78 -10.10; Ni -1.44 -0.78 -10.10; Ni 4.29 0.09 9.32; Al 0.00 -4.47 9.30; Al 0.00 -1.73 10.19; Al 2.86 -4.47 9.30; Al -2.87 -4.47 9.30; Ni 4.29 -3.58 -9.14; Al 2.86 -1.73 10.19; Al -2.87 -1.73 10.19; Ni 1.43 2.82 10.30; Ni -1.43 2.82 10.30; Al 0.00 3.70 -10.25; Ni 4.29 -0.78 -10.10; Al 0.00 -2.64 -10.83; Al 0.00 0.99 11.13; Ni 1.43 1.84 -10.93; Ni -1.44 1.84 -10.93; Al 2.86 3.70 -10.25; Al -2.87 3.70 -10.25; Ni 4.29 2.82 10.30; Al 2.86 -2.64 -10.83; Al -2.87 -2.64 -10.83; Al 2.86 0.99 11.13; Al -2.87 0.99 11.13; Ni 1.43 -3.59 11.07; Ni -1.44 -3.59 11.07; Ni 4.29 1.84 -10.93; Al 0.00 0.04 -12.11; Ni 1.43 -0.78 12.03; Ni -1.44 -0.78 12.03; Ni 4.29 -3.59 11.07; Al 2.86 0.04 -12.11; Al -2.87 0.04 -12.11; Al 0.00 3.70 12.18; Ni 4.29 -0.78 12.03; Ni 1.43 -4.34 -12.11; Ni -1.44 -4.34 -12.11; Al 0.00 -2.64 12.76; Al 2.86 3.70 12.18; Al -2.87 3.70 12.18; Ni 1.43 1.84 12.86; Ni -1.44 1.84 12.86; Al 2.86 -2.64 12.76; Al -2.87 -2.64 12.76; Ni 4.29 -4.34 -12.11; Ni 4.29 1.84 12.86"}, "run_times": ["relaxations with the learned potential PET-MAD, which propose the guest's sites, 3 runs (128 to 168 atoms): 69 to 255 s each on 16 vCPUs (AMD EPYC).", "r²SCAN relaxation, 9 runs (128 to 168 atoms): 86 to 548 s each on 8 vCPUs (AMD EPYC, Intel Xeon).", "r²SCAN single point, with a search for lower electronic states, in the DFT code, 6 runs (128 to 168 atoms): 30 to 130 s each on one H200.", "r²SCAN single point, with a search for lower electronic states, in the DFT code, 5 runs (128 to 168 atoms): 41 to 107 s each on one H100.", "PBEsol stresses of the perfect crystal, for its lattice, in the DFT code (2 atoms): 5 s on 16 vCPUs (AMD EPYC).", "PBEsol single point, with a search for lower electronic states, in the DFT code, 4 runs (128 to 168 atoms): 22 to 37 s each on one H100.", "PBEsol single point, with a search for lower electronic states, in the DFT code, 3 runs (128 to 168 atoms): 18 to 39 s each on one H200.", "RPBE stresses of the perfect crystal, for its lattice, in the DFT code (2 atoms): 7 s on 16 vCPUs (AMD EPYC).", "RPBE single point, with a search for lower electronic states, in the DFT code, 5 runs (128 to 168 atoms): 18 to 40 s each on one H200.", "RPBE single point, with a search for lower electronic states, in the DFT code, 2 runs (168 atoms): 23 to 26 s each on one H100.", "r²SCAN relaxation, 6 runs (168 atoms): 24 to 44 s each on one H200.", "r²SCAN relaxation (168 atoms): 28 s on one H100."]}